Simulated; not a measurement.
{"film": "amorphous GeS₂", "guest": "Y", "method": "Plane-wave PAW DFT in our DFT code, at Γ, in fixed periodic cells with one added atom of the guest. Many starts were proposed by a learned potential, and r²SCAN found every structure here, with a cutoff of 330 eV, coarse grids and a held total spin. Energies are single points at those structures, with a free spin and the program's search for lower electronic states, in r²SCAN, r²SCAN+rVV10 and PBEsol at 570 eV, and in HSE06 and DD-PBE0 at 510 eV. (The cutoffs are smooth, and the program's warnings quote their upper ends, 10% higher.) Another method may prefer another site, spin or path than r²SCAN's. DD-PBE0 is PBE0 with 1/ε∞ of exact exchange, here 0.23. A full shell with a wide gap was tested for a magnetic state only in r²SCAN. There is no spin–orbit coupling, and no thermal or zero-point term. A cell's highest filled and lowest empty Kohn–Sham levels are given where they lie at the guest, shifted for its images, which can put them outside the gap.", "cells": "The film is modelled by 6 periodic cells, with no surface, which were chosen from 10 for a low energy and a wide gap. First a learned NEP potential quenched them from the melt at a median rate of about 0.5 K/ps under 0.3 GPa, and the learned PET-MAD-S 1.6 annealed those. r²SCAN, in an earlier build of our DFT code, then aged each by keeping whichever of over 100 local disturbances lowered it, and r²SCAN+rVV10 relaxed it to zero stress. This record uses 2 of them. ", "check_against_measurements": "We found no measured energy of solution or charge level to check these against. In As₂Se₃, cells with Cu, Ag or Au are stablest at −1 at mid-gap, while tracers of all three drift as about +1 in the real glass. In HSE06, +1 lies under 0.1 eV higher (4% of the gap or less). The guest's Bader charge is nearly the same at both, so the glass holds the two further electrons. Ten ions' bonds in silica, two silicate glasses and As₂Se₃ were a mean of 3.7% from those in X-ray absorption, and mostly too long, which missed our mark of 3%. The measured ions have compensating charges nearby, which these lack, and six are in a glass of another composition.", "known_errors": "Cells scatter by a median 0.14 eV, and in 10 trials another seed's first search moved the stablest energy by a mean of 0.15 eV (each about 6% of a typical one), and at worst by 0.65 eV. In cells four times as large, 9 energies at charge +1 moved by a mean of 0.02 eV (about 1%), 16 at +2 by 0.10 eV (2%), and 10 at higher charges by 0.25 eV (5%), and at worst by 0.53 eV. About a tenth of charged sites have a potential that is centred away from the guest, and can be further off. VASP's r²SCAN, at the same structures, differed from 21 energies of solution by a mean of 0.04 eV (1.5%). A search twice as hard found a site over 0.1 eV lower for 16 of 81 charges, and ended that much higher for 3. Real films have rarer and deeper sites, and other defects, than a few small cells do, and their density may differ.", "film_alone": {"atoms_in_a_cell": {"Ge": 34, "S": 68}, "density_g_per_cm3": 2.77, "r²SCAN_permittivity_at_Γ_as_a_median_of_three_cells": {"static": 6.29, "optical": 4.33}, "flaws_summed_over_these_cells": {"Ge with 2 bonds": 3, "Ge with 3 bonds": 2}}, "definitions": "An energy of solution is that of moving one atom from its own crystal (hcp Y, relaxed in each semilocal method on a dense mesh), or from the vacuum, to the lowest site found in a cell. Any electrons go to or from the middle of that method's gap. A real contact sets another Fermi level, and each eV higher adds the charge × 1 eV, so a negative energy needn't mean that the metal dissolves. A charge is the whole cell's, and needn't be the guest's oxidation state. Its images are corrected by Kumagai and Oba's scheme. Charges from 0 to +3 were tried. A learned potential relaxed over 100 starts in a cell, in its voids and its bonds, and at each charge r²SCAN relaxed the lowest few and some others. The guest replaces no atom, so a slow reaction with the film could end lower. A charge has values only if r²SCAN leaves no loose electron, hole or spin in the film in at least half of the cells, though the film's own bonds may take up or give a pair of electrons. A level under 0 or over the gap lies in a band. Two of the film's atoms count as bonded up to 0.33 Å over their covalent radii's sum, unless both are Si, Ge, B or P and they share two or more N, O or C neighbours. A bond is listed as broken or made only if their distance also changes by over 0.5 Å, and a metal's contacts with metals, Si or Ge aren't listed.", "stablest_charge_at_mid-gap": {"r²SCAN": "+1", "r²SCAN+rVV10": "0", "PBEsol": "+1", "HSE06": "+1", "DD-PBE0": "+1"}, "its_mean_energy_of_solution_eV": {"from_its_crystal": {"r²SCAN": -4.44, "r²SCAN+rVV10": -4.57, "PBEsol": -4.27}, "from_the_free_atom": {"r²SCAN": -8.55, "r²SCAN+rVV10": -8.9, "PBEsol": -8.88, "HSE06": -8.28, "DD-PBE0": -8.28}}, "references'_moments_μB": {"the_free_atom": 1.0, "an_atom_of_its_crystal": {"r²SCAN": 0.7, "r²SCAN+rVV10": 0.6, "PBEsol": 0.0}}, "methods_agree_on": {"the_stablest_charge": false, "the_sign_from_its_crystal": true, "the_sign_from_the_free_atom": true}, "by_charge": {"0": {"mean_from_its_crystal_eV": {"r²SCAN": -4.44, "r²SCAN+rVV10": -4.57, "PBEsol": -4.17}, "mean_from_the_free_atom_eV": {"r²SCAN": -8.55, "r²SCAN+rVV10": -8.9, "PBEsol": -8.79, "HSE06": -8.13, "DD-PBE0": -8.13}, "r²SCAN_lowest_sites": {"cell 1": {"from_its_crystal_eV": -4.03, "the_same_in_VASP_6.6.1_eV": -4.06, "film's_bonds_changed": {"broken": {"S–S": 1}}, "neighbours_Å": "S 2.65, S 2.75, S 2.79, S 2.79, S 2.80, S 2.95, S 3.01", "guest's_Bader_charge_e": 2.01, "cell's_moment_μB": 1.0, "guest's_Hirshfeld_moment_μB": 0.02, "atoms_within_3.6_Å_of_the_guest_xyz": "S -1.04 -2.41 0.39; S 1.48 0.71 -2.20; S -0.90 -0.06 2.64; S -0.17 -2.36 -1.48; S 2.28 -0.98 1.28; S 0.47 2.85 0.59; S -1.95 1.72 -1.52; Ge -0.34 1.32 -3.12; Ge 0.68 -2.13 2.67"}, "cell 2": {"from_its_crystal_eV": -4.85, "film's_bonds_changed": {"broken": {"S–S": 1}}, "neighbours_Å": "S 2.60, S 2.66, S 2.79, S 2.81, S 2.91, S 3.00", "guest's_Bader_charge_e": 2.04, "cell's_moment_μB": 1.0, "guest's_Hirshfeld_moment_μB": 0.01, "atoms_within_3.6_Å_of_the_guest_xyz": "S -0.34 0.44 -2.54; S 2.54 0.77 0.07; S 0.99 -0.85 2.46; S 0.18 -2.69 -0.79; S -1.41 2.41 0.81; S -2.32 -1.01 1.61"}}}, "+1": {"mean_from_its_crystal_eV": {"r²SCAN": -4.44, "r²SCAN+rVV10": -4.56, "PBEsol": -4.27}, "mean_from_the_free_atom_eV": {"r²SCAN": -8.55, "r²SCAN+rVV10": -8.9, "PBEsol": -8.88, "HSE06": -8.28, "DD-PBE0": -8.28}, "r²SCAN_lowest_sites": {"cell 1": {"from_its_crystal_eV": -4.28, "the_same_in_VASP_6.6.1_eV": -4.29, "charge_correction_in_that_eV": 0.26, "film's_bonds_changed": {"broken": {"Ge–S": 1}}, "neighbours_Å": "S 2.62, S 2.74, S 2.78, S 2.80, S 2.88, S 3.07, S 3.47", "guest's_Bader_charge_e": 2.02, "cell's_moment_μB": 0, "atoms_within_3.6_Å_of_the_guest_xyz": "S 0.86 -2.37 0.69; S 1.14 -0.57 -2.42; S 1.17 2.49 -0.37; S -2.27 -1.46 -0.72; S -2.35 1.34 0.98; S 0.77 0.80 2.86; Ge -3.08 -0.78 1.24; S 3.42 -0.57 0.13; Ge 2.32 -2.32 -1.16; Ge -1.44 1.01 3.04"}, "cell 2": {"from_its_crystal_eV": -4.61, "charge_correction_in_that_eV": 0.27, "film's_bonds_changed": {"broken": {"S–S": 1}, "made": {"Ge–S": 1}}, "neighbours_Å": "S 2.57, S 2.73, S 2.78, S 2.81, S 2.88, S 2.93", "guest's_Bader_charge_e": 2.04, "cell's_moment_μB": 0, "atoms_within_3.6_Å_of_the_guest_xyz": "S 0.06 0.69 -2.48; S 2.72 0.06 0.14; S 0.06 -2.63 -0.90; S 1.01 -0.68 2.54; S -1.36 2.43 0.71; S -2.27 -0.98 1.58; Ge -2.55 1.17 2.18"}}}, "+2": {"mean_from_its_crystal_eV": {"r²SCAN": -3.3, "r²SCAN+rVV10": -3.42, "PBEsol": -3.09}, "mean_from_the_free_atom_eV": {"r²SCAN": -7.41, "r²SCAN+rVV10": -7.76, "PBEsol": -7.7, "HSE06": -7.11, "DD-PBE0": -7.09}, "r²SCAN_lowest_sites": {"cell 1": {"from_its_crystal_eV": -3.05, "the_same_in_VASP_6.6.1_eV": -3.05, "charge_correction_in_that_eV": 0.64, "film's_bonds_changed": {"broken": {"Ge–S": 2, "S–S": 2}, "made": {"Ge–S": 3}}, "neighbours_Å": "S 2.71, S 2.78, S 2.87, S 2.88, S 2.89, S 2.92, S 2.93", "guest's_Bader_charge_e": 2.06, "cell's_moment_μB": 1.0, "highest_filled_level": {"share_on_the_guest": 0.01}, "lowest_empty_level": {"share_on_the_guest": 0.01}, "atoms_within_3.6_Å_of_the_guest_xyz": "S 1.54 0.71 -2.12; S -1.05 -2.08 1.52; S 2.35 -0.90 1.38; S -1.31 0.43 2.53; S -0.08 -2.35 -1.69; S -1.82 1.77 -1.45; S 0.74 2.77 0.61; Ge -0.25 1.34 -3.11; Ge 0.88 -2.25 2.54"}, "cell 2": {"from_its_crystal_eV": -3.54, "charge_correction_in_that_eV": 0.82, "film's_bonds_changed": {"broken": {"S–S": 1}, "made": {"Ge–S": 1}}, "neighbours_Å": "S 2.56, S 2.72, S 2.77, S 2.83, S 2.88, S 2.98", "guest's_Bader_charge_e": 2.04, "cell's_moment_μB": 1.0, "atoms_within_3.6_Å_of_the_guest_xyz": "S 0.10 0.68 -2.47; S 2.72 0.06 0.17; S 0.05 -2.63 -0.87; S 0.99 -0.67 2.57; S -1.34 2.44 0.75; S -2.30 -0.97 1.63; Ge -2.54 1.20 2.22"}}}, "+3": {"mean_from_its_crystal_eV": {"r²SCAN": -2.15, "r²SCAN+rVV10": -2.29, "PBEsol": -2.16}, "mean_from_the_free_atom_eV": {"r²SCAN": -6.26, "r²SCAN+rVV10": -6.62, "PBEsol": -6.77, "HSE06": -6.03, "DD-PBE0": -6.02}, "r²SCAN_lowest_sites": {"cell 1": {"from_its_crystal_eV": -2.09, "the_same_in_VASP_6.6.1_eV": -2.07, "charge_correction_in_that_eV": 1.6, "film's_bonds_changed": {"broken": {"Ge–S": 2, "S–S": 2}, "made": {"Ge–S": 3, "S–S": 1}}, "neighbours_Å": "S 2.64, S 2.81, S 2.87, S 2.88, S 2.89, S 2.89, S 2.99", "guest's_Bader_charge_e": 2.06, "cell's_moment_μB": 0, "atoms_within_3.6_Å_of_the_guest_xyz": "S 1.42 0.62 -2.14; S -0.27 -2.38 -1.48; S -1.92 1.67 -1.33; S -1.16 -1.74 1.98; S 0.64 2.74 0.68; S 2.31 -0.95 1.46; S -1.34 0.23 2.67; Ge -0.42 1.25 -3.06"}, "cell 2": {"from_its_crystal_eV": -2.21, "charge_correction_in_that_eV": 1.97, "film's_bonds_changed": {"made": {"Ge–S": 1}}, "neighbours_Å": "S 2.73, S 2.73, S 2.73, S 2.83, S 2.89, S 2.90", "guest's_Bader_charge_e": 2.09, "cell's_moment_μB": 0, "atoms_within_3.6_Å_of_the_guest_xyz": "S -0.88 0.95 -2.40; S -1.63 -1.59 1.50; S 0.14 -2.40 -1.29; S 2.57 0.23 -1.16; S -0.11 2.87 0.36; S 1.97 0.01 2.13"}}}}, "doubts": ["Some of these results are doubtful; see the notes after them."], "notes_on_the_results": {"doubts": ["No lower charge than the stablest was tried.", "At charge 0 in cell 2, in r²SCAN, r²SCAN+rVV10 and PBEsol, a hole lies in the film, or in a new bond between its anions.", "At charge 0 in cell 2, in HSE06 and DD-PBE0, much of the spin lies in the film, away from the guest.", "At charge +1 in cell 1, the guest binds to or undoes a flaw of the cell's own (Ge with 2 bonds), which may hold some of the charge, and may be rarer in a real film.", "At charge +1 in cell 2, the guest binds to or undoes a flaw of the cell's own (Ge with 3 bonds), which may hold some of the charge, and may be rarer in a real film.", "At charge +2 in cell 1, the guest binds to or undoes a flaw of the cell's own (Ge with 2 bonds), which may hold some of the charge, and may be rarer in a real film.", "At charge +2 in cell 2, in r²SCAN, r²SCAN+rVV10, PBEsol and HSE06, a hole lies in the film, or in a new bond between its anions.", "At charge +2 in cell 2, in DD-PBE0, much of the spin lies in the film, away from the guest.", "At charge +2 in cell 2, the guest binds to or undoes a flaw of the cell's own (Ge with 3 bonds), which may hold some of the charge, and may be rarer in a real film.", "At charge +3 in cell 1, the guest binds to or undoes a flaw of the cell's own (Ge with 2 bonds), which may hold some of the charge, and may be rarer in a real film.", "At charge +3 in cell 2, the guest binds to or undoes a flaw of the cell's own (Ge with 3 bonds), which may hold some of the charge, and may be rarer in a real film."]}, "run_times": ["relaxations with a learned potential, and not DFT, 16 runs (103 atoms): 4 to 20 s each on one shared H100.", "relaxations at each charge, in r²SCAN at the searches' cutoff, in our DFT code, 2 runs (103 atoms): 112 to 148 s each on one H100.", "single points in r²SCAN, then r²SCAN+rVV10, then PBEsol, with the search for lower states, in our DFT code, 10 runs (102 to 103 atoms): 80 to 1,042 s each on 8 vCPUs (AMD EPYC, AMD EPYC 9755).", "single points in HSE06, then DD-PBE0, with the search for lower states, in our DFT code, 2 runs (102 atoms): 15 to 22 s each on one H200.", "relaxations at each charge, in r²SCAN at the searches' cutoff, in our DFT code, 2 runs (103 atoms): 1,498 to 2,072 s each on 4 vCPUs (AMD EPYC 9755).", "relaxations of the film with the guest taken out, in r²SCAN at the searches' cutoff, in our DFT code, 2 runs (102 atoms): 744 to 829 s each on 4 vCPUs (AMD EPYC 9755).", "single points in r²SCAN, with the search for lower states, in our DFT code, 2 runs (102 atoms): 527 to 557 s each on 8 vCPUs (AMD EPYC 9755).", "single points in HSE06, then DD-PBE0, with the search for lower states, in our DFT code, 8 runs (103 atoms): 20 to 53 s each on one H100.", "the free atom in r²SCAN, in our DFT code (1 atoms): 145 s on 8 vCPUs (AMD EPYC).", "the free atom in r²SCAN+rVV10, in our DFT code (1 atoms): 207 s on 8 vCPUs (AMD EPYC).", "the free atom in PBEsol, in our DFT code (1 atoms): 84 s on 8 vCPUs (AMD EPYC).", "the free atom in HSE06, in our DFT code (1 atoms): 171 s on 8 vCPUs (AMD EPYC).", "the free atom in DD-PBE0, in our DFT code (1 atoms): 162 s on 8 vCPUs (Intel Xeon).", "the guest's own crystal, relaxed in r²SCAN, in our DFT code (2 atoms): 64 s on 8 vCPUs (AMD EPYC).", "the guest's own crystal, relaxed in r²SCAN+rVV10, in our DFT code (2 atoms): 63 s on 8 vCPUs (AMD EPYC).", "the guest's own crystal, relaxed in PBEsol, in our DFT code (2 atoms): 26 s on 8 vCPUs (AMD EPYC)."]}